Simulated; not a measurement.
{"formula": "Rb4Bi3UTe8", "space_group": "R-3m", "property": "altermagnetism and spin splitting", "method": {"name": "r²SCAN+rVV10", "program": "dft", "known_error": "Its classing of a given order agreed with a second analysis for all 137 antiferromagnets in our tests, so it is as sure as the calculated order and structure."}, "notes": ["The values leave out spin–orbit coupling.", "The remaining notes are on the crystal's structure and ground state.", "A partly filled 5f shell has several states in r²SCAN, and a calculation can end in one that is up to 0.1 eV per atom above the lowest, with another gap and another ranking of the magnetic orders.", "The moments on uranium are the spins alone, without the orbital moment, which opposes the spin and is usually as large or larger. The real moments on uranium, and their order, may be quite different, or they may vanish.", "Without spin–orbit coupling, the gap in r²SCAN+rVV10 of a compound of Pb, Bi or Po can be far wider than the real one, as it is in PbTe and Bi₂Te₃.", "With spin–orbit coupling a gap in r²SCAN+rVV10 is usually too narrow, so it needn't be nearer the real one than the gap without.", "r²SCAN+rVV10 can choose the wrong magnetic order, or give one to a crystal that really has none."], "values": {"is_altermagnet": false, "largest_spin_moment_within_a_sphere_μB": 2.76}, "structure": {"cell": {"a": 9.152, "c": 25.459}, "sites": [["Rb", "3a", 0, 0, 0], ["Rb", "9e", 0.5, 0, 0], ["Bi", "9d", 0.5, 0, 0.5], ["U", "3b", 0, 0, 0.5], ["Te", "6c", 0, 0, 0.2349], ["Te", "18h", 0.1669, 0.8331, 0.569]], "relaxed_in": "r²SCAN+rVV10", "starting_structure": "a calculated one from the Alexandria database"}, "ground_state": {"method": "r²SCAN+rVV10", "program": "dft", "energy_above_hull_meV_per_atom": 4, "magnetic_order": "antiferromagnetic"}, "notes_on_the_results": {"notes": ["In the calculated order, spins are opposed in 2/3 of the U–U pairs at 9.15 Å and in 2/3 at 10.00 Å. The real crystal's pattern can be another.", "It isn't an altermagnet, since a translation takes one spin's atoms to the other's, which makes the two spins' bands the same at every k-point. None of the orders that were searched is one."]}}